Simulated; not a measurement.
{"formula": "ZnCrTi(PO4)3", "space_group": "R3c", "property": "band gap and magnetic moments under pressure", "method": {"name": "r²SCAN+U (U = 1 eV on Cr and 1.4 eV on Ti), from cells of slightly less and more volume with the shape and atoms relaxed, at 0 K", "program": "dft", "known_error": "In our tests of r²SCAN on nine mostly stiff crystals without moments, the gap's dE/d ln V was on average 1.0 eV from the measured one and its dE/dP 7 meV per GPa, though a soft crystal's error per GPa can be many times that, and those tests say nothing of a magnet's slopes."}, "notes": ["The remaining notes are on the crystal's structure and ground state.", "In our tests on oxides, the gap in r²SCAN with a U missed measured ones by 0.5 eV on average, and was about as often too wide as too narrow.", "r²SCAN+U can choose the wrong magnetic order, or give one to a crystal that really has none."], "caution": "Some of these results are doubtful; see the notes after them.", "values": {"gap_slope_with_pressure_meV_per_GPa": -4.2, "gap_slope_with_log_volume_eV": 0.63, "least_direct_gap_slope_with_log_volume_eV": 0.27, "log_moment_slope_with_log_volume": 0.07, "hydrostatic_bulk_modulus_GPa": 150}, "structure": {"cell": {"a": 8.516, "c": 20.511}, "sites": [["Zn", "6a", 0, 0, 0.0003], ["Cr", "6a", 0, 0, 0.1399], ["Ti", "6a", 0, 0, 0.3549], ["P", "18b", 0.0003, 0.2936, 0.2476], ["O", "18b", 0.0051, 0.1925, 0.3093], ["O", "18b", 0.0209, 0.1835, 0.9232], ["O", "18b", 0.1412, 0.4685, 0.8537], ["O", "18b", 0.1668, 0.4852, 0.2417]], "relaxed_in": "r²SCAN+U (U = 1 eV on Cr and 1.4 eV on Ti)", "starting_structure": "a calculated one from the Materials Project"}, "ground_state": {"method": "r²SCAN+U", "program": "dft", "energy_above_hull_meV_per_atom": 8, "band_gap_eV": 2.47, "magnetic_order": "ferromagnetic", "kind_of_order_is_decided_in_this_method": false}, "notes_on_the_results": {"notes": ["With 2% less and more volume (steps of 0.02 in ln V), and the shape and atoms relaxed, in the same magnetic order, the pressure changes by +3.13 and −2.85 GPa, which is a bulk modulus of 150 GPa. Each 1% of volume changes a by 0.28% and c by 0.43%.", "The r²SCAN+U gap changes by −14 meV when squeezed and by +11 meV when stretched, so dE/d ln V is 0.63 eV and dE/dP is −4.2 meV per GPa.", "The least direct gap changes by −6 meV when squeezed and by +5 meV when stretched, so its dE/d ln V is 0.27 eV and its dE/dP is −1.8 meV per GPa.", "The integral of the spin density's size, which is 0.18 μB per atom, changes by −0.14% when squeezed and by +0.15% when stretched, so d ln m/d ln V is 0.07. The net moment doesn't change.", "A slope of under 1 eV in the volume is within the method's error, so even its sign is unsure.", "The remaining notes are on the crystal's structure and ground state.", "The magnetic order is undecided, since the lowest states are too close to rank with confidence.", "The gap depends on the order: in r²SCAN+U and on the same k-points, another state, with opposed spins and no net moment, has a gap that is 0.08 eV wider."]}, "run_times": {"this_property": ["r²SCAN+U relaxation in a fixed cell, 5 runs (36 atoms, 98 k-points, spin-polarised): from 40 s (2 steps) to 1.8 min (7 steps) on 16 vCPUs (AMD EPYC), summing to 6.6 min.", "r²SCAN+U single point with band energies, 3 runs (36 atoms, 98 k-points, spin-polarised): from 31 s to 37 s (both of those: bands at 25 k-points) on 16 vCPUs (AMD EPYC), summing to 1.7 min.", "Together these used 2.2 vCPU-hours."]}}